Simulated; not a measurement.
{"formula": "Mg6NiFeO8", "space_group": "Pmmm", "property": "relaxed structure and formation energy", "method": {"name": "r²SCAN+U (U = 2.4 eV on Ni and 2.5 eV on Fe)", "program": "dft", "known_error": "On oxides and halides with a U in our tests, it missed measured formation enthalpies by 0.03 eV per atom and volumes by 1% on average. Its competing phases and elements may have used any of our builds. Put on one zero, their energies agreed within 0.13 meV per atom in nine of ten, but about one magnetic run in fifty ended in another state."}, "notes": ["A learned potential took the relaxation's first steps, and DFT finished it. No distortion of lower symmetry was looked for, except any that an order of spins or orbitals brings, so the crystal may be unstable against one.", "The hull is built from a list of measured and predicted phases of these elements, in the same method. Most of those were relaxed by a learned potential and then loosely by DFT, which in a few left the potential's cell as it was.", "The energies of the metals with a U, and of O₂, F₂ and Cl₂, each have a shift that is fitted to measured formation enthalpies.", "A label such as Mg1 counts that element's sites, in the structure's order.", "The formation energy is relative to hcp Mg, Ni's fitted energy, Fe's fitted energy and O₂'s fitted energy.", "Our list of phases has no other structure of this formula, so none was compared.", "In our tests on oxides, the gap in r²SCAN with a U missed measured ones by 0.5 eV on average, and was about as often too wide as too narrow.", "r²SCAN+U can choose the wrong magnetic order, or give one to a crystal that really has none.", "With a U, an order of the d orbitals can distort a crystal far more than it really does."], "caution": "Some of these results are doubtful; see the notes after them.", "structure": {"cell": {"a": 4.19, "b": 4.235, "c": 8.469}, "sites": [["Mg", "1a", 0, 0, 0], ["Mg", "1c", 0, 0, 0.5], ["Mg", "2r", 0, 0.5, 0.2456], ["Mg", "2s", 0.5, 0, 0.2488], ["Ni", "1f", 0.5, 0.5, 0], ["Fe", "1h", 0.5, 0.5, 0.5], ["O", "1b", 0.5, 0, 0], ["O", "1d", 0.5, 0, 0.5], ["O", "1e", 0, 0.5, 0], ["O", "1g", 0, 0.5, 0.5], ["O", "2q", 0, 0, 0.2504], ["O", "2t", 0.5, 0.5, 0.2443]], "relaxed_in": "r²SCAN+U (U = 2.4 eV on Ni and 2.5 eV on Fe)", "before_relaxation": {"source": "a calculated one from the Alexandria database", "space_group": "P4/mmm", "cell": {"a": 4.285, "c": 8.485}, "sites": [["Mg", "1a", 0, 0, 0], ["Mg", "1b", 0, 0, 0.5], ["Mg", "4i", 0, 0.5, 0.249], ["Ni", "1c", 0.5, 0.5, 0], ["Fe", "1d", 0.5, 0.5, 0.5], ["O", "2e", 0, 0.5, 0.5], ["O", "2f", 0, 0.5, 0], ["O", "2g", 0, 0, 0.2493], ["O", "2h", 0.5, 0.5, 0.2473]]}}, "values": {"formation_energy_eV_per_atom": -2.619, "energy_above_hull_meV_per_atom": 18, "band_gap_eV": 2.5, "density_g_per_cm3": 4.29, "volume_Å3_per_atom": 9.39, "magnetic_order": "antiferromagnetic", "kind_of_order_is_decided_in_this_method": true, "net_moment_μB_per_formula_unit": 0.0, "dimensions_of_bonding": 3, "is_polar": false, "nearest_neighbours_Å": {"Ni–O": 2.07, "Mg–O": 2.08, "Fe–O": 2.1}, "neighbours": {"Mg1, Mg2, Mg3 and Mg4": "6 O at 2.08 to 2.15 Å [MgO₆ octahedron]", "Ni": "6 O (2 at 2.07, 2 at 2.10 and 2 at 2.12 Å) [NiO₆ octahedron]", "Fe": "6 O (2 at 2.10, 2 at 2.12 and 2 at 2.17 Å) [FeO₆ octahedron]", "O1 and O3": "4 Mg at 2.08 to 2.12 Å and 2 Ni at 2.10 to 2.12 Å", "O2 and O4": "4 Mg at 2.10 to 2.15 Å and 2 Fe at 2.10 to 2.12 Å", "O5": "6 Mg (2 at 2.10, 1 at 2.11 and 3 at 2.12 Å)", "O6": "1 Ni at 2.07 Å, 4 Mg (2 at 2.10 and 2 at 2.12 Å) and 1 Fe at 2.17 Å"}, "shortest_distances_of_other_pairs_Å": {"Mg–Ni": 2.95, "Mg–Mg": 2.97, "Mg–Fe": 2.98}, "lowest_mixture_of_other_formulas": [{"formula": "MgO", "space_group": "Fm-3m", "share_of_atoms": 0.5, "formation_energy_eV_per_atom": -3.047, "structure_is_from": "the Materials Project"}, {"formula": "Mg3NiO4", "space_group": "Pm-3m", "share_of_atoms": 0.25, "formation_energy_eV_per_atom": -2.607, "structure_is_from": "the Materials Project"}, {"formula": "MgFe2O4", "space_group": "P4_122", "share_of_atoms": 0.219, "formation_energy_eV_per_atom": -2.111, "structure_is_from": "the Materials Project"}, {"formula": "Ni", "share_of_atoms": 0.031}], "energy_above_that_mixture_meV_per_atom": 18}, "notes_on_the_results": {"notes": ["The crystal's structure is within 0.1 Å of space group P4/mmm.", "The crystal's relaxation began in space group P4/mmm with 16 atoms in the primitive cell, and didn't keep that symmetry.", "Through its 6 O, Mg1 shares edges with 8 Mg and 4 Ni, and corners with 6 Mg (Mg–O–Mg 180°). Through its 6 O, Mg2 shares edges with 8 Mg and 4 Fe, and corners with 6 Mg (Mg–O–Mg 180°). Through their 6 O, Mg3 and Mg4 each share edges with 8 Mg, 2 Ni and 2 Fe, and corners with 6 Mg (Mg–O–Mg 178 to 180°). Through its 6 O, Ni shares edges with 12 Mg, and corners with 4 Ni (Ni–O–Ni 180°) and 2 Fe. Through its 6 O, Fe shares edges with 12 Mg, and corners with 2 Ni and 4 Fe (Fe–O–Fe 180°).", "The lowest calculated mixture of competing phases rests on the fitted energy of Ni, with which that metal's compounds are usually off by 0.1 eV for each of its atoms, and seldom by over 0.3. Alloys and other metal-rich compounds of Ni are left out in r²SCAN+U, and one of them might lower the mixture.", "Occupations of the d shells' natural orbitals, out of 1 for each spin, with U = 2.5 eV on Fe and 2.4 eV on Ni: Ni, majority 1.00 × 3, 0.99 × 2 and minority 1.00 × 3, 0.18, 0.16; Fe, majority 1.00 × 3, 0.99 × 2 and minority 0.99, 0.15, 0.10, 0.04 × 2.", "The electrons with a U may settle in several states, and this is the lowest that a search found in this cell. The orbitals with a U have less symmetry than the starting structure, and the atoms were free to follow.", "Whether the band gap is direct is left open, since the calculated cell, of 32 atoms, is nearly 16 copies of a smaller one, whose bands it folds together."]}, "run_times": {"relaxation_and_ground_state": ["The learned potential PET-OMat, first guess at the structure, which DFT may not use (16 atoms): 6 s on 4 vCPUs (Intel Xeon).", "r²SCAN+U single point, 2 runs (16 atoms, 64 k-points, spin-polarised): 24 to 36 s each on 4 vCPUs (AMD EPYC).", "r²SCAN+U search for the lowest filling of the orbitals, 3 runs (spin-polarised, light settings): from 89 s (32 atoms, 8 k-points) to 3.0 min (16 atoms, 18 k-points) on 4 vCPUs (AMD EPYC), summing to 6.8 min.", "r²SCAN+U single point, 7 runs (16 atoms): from 12 s (64 k-points, light settings) to 58 s (64 k-points, spin-polarised) on 4 vCPUs (AMD EPYC), summing to 3.5 min.", "r²SCAN+U single point, 12 runs (spin-polarised, light settings): from 14 s (32 atoms, 32 k-points) to 27 s (64 atoms, 20 k-points) on 16 vCPUs (AMD EPYC), summing to 3.6 min.", "r²SCAN+U relaxation (16 atoms, 64 k-points, spin-polarised, 6 steps): 92 s on 4 vCPUs (AMD EPYC).", "r²SCAN+U relaxation, 4 runs (spin-polarised): from 24 s (16 atoms, 64 k-points, 4 steps) to 37 s (16 atoms, 64 k-points, 7 steps) on 16 vCPUs (AMD EPYC), summing to 2.1 min.", "r²SCAN+U relaxation (32 atoms, 150 k-points, spin-polarised, 2 steps): 44 s on 16 vCPUs (AMD EPYC).", "r²SCAN+U single point, 2 runs (32 atoms, 24 k-points, spin-polarised, light settings): 17 to 34 s each on 4 vCPUs (AMD EPYC).", "r²SCAN+U single point with band energies, 2 runs (32 atoms, 150 k-points, spin-polarised): 18 s (bands at 10 k-points) and 41 s (bands at 78 k-points) on 16 vCPUs (AMD EPYC).", "Together these used 2.9 vCPU-hours."]}}